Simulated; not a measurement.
{"series": "A free film of a compound in the phase polar orthorhombic (Pca2₁) with (010) faces, 6 layers of cations thick, in a 2×1 cell, at its crystal's own lattice, bare, doped with 1 × (2 La for the host's cation and 1 O vacancy) in the cell", "what_changes": "the compound", "about": "These values are gathered from the members' own records, and the series may have further members that aren't given here. A pair of members is compared in the methods that have both. The methods disagree on it if two put it in opposite orders, each by more than any stated margin, and it's otherwise too close to tell if one is within that margin. Signs are counted likewise. A percentage is null where the mean size is within the margin. Agreement between methods doesn't show that they're right.", "quantities": [{"quantity": "the segregation energy from the middle to the top layer, in eV for each atom of the first-named dopant", "methods_and_checks": ["Single points, in VASP unless another code is named, on r²SCAN+rVV10 structures that the learned potential PET-MAD searched, at 0 K with static nuclei. One-shot HSE06 is HSE06's energy and levels on r²SCAN+rVV10's orbitals, without self-consistency. Each member is in the lowest form that was found to keep its phase and its dopants' depth, and their sites in those needn't be alike. r²SCAN+rVV10's segregation energies, against 4 estimated from annealed surfaces (Y in ZrO2 and Al2O3, Ca in MgO and Mg in Al2O3): 143% off on average (our mark is 50%), and 3 are too large in size; 4 of 4 have the right sign. This missed our marks. Their trends across dopants, and the solution energies, are unchecked. A search with twice the effort, from another seed, found a lower form, by over 0.05 eV a cell, in 3 of 35 of the dopants' depths that keep their phase. The largest gain was 1.05 eV a cell, or 70% of their mean solution energy."], "members": [{"member": "HfO2", "note": "Its record lists doubts. With the dopants in the middle, a lower form only narrowly fails our mark for keeping the phase, so no value here counts from there."}, {"member": "ZrO2", "note": "Its record lists doubts.", "r²SCAN+rVV10": -0.617, "r²SCAN": -0.575, "PBEsol": -0.404, "LDA": -0.44, "one-shot HSE06": -0.487}, {"member": "Hf0.5Zr0.5O2", "note": "Its record lists doubts.", "r²SCAN+rVV10": -0.751, "r²SCAN": -0.694, "PBEsol": -0.515, "LDA": -0.551, "one-shot HSE06": -0.59}], "agreement": {"margin": 0.03, "all methods": {"on_each_member's_sign": {"agree": 2, "disagree": 0}, "on_each_pair's_order": {"agree": 1, "disagree": 0}}, "r²SCAN against r²SCAN+rVV10": {"on_each_member's_sign": {"agree": 2, "disagree": 0}, "on_each_pair's_order": {"agree": 1, "disagree": 0}, "mean_difference": 0.0495, "mean_absolute_difference_as_percent_of_the_mean_size": 7.2, "mean_absolute_difference_in_changes_between_members_as_percent_of_their_mean_size": 11.2}, "PBEsol against r²SCAN+rVV10": {"on_each_member's_sign": {"agree": 2, "disagree": 0}, "on_each_pair's_order": {"agree": 1, "disagree": 0}, "mean_difference": 0.224, "mean_absolute_difference_as_percent_of_the_mean_size": 32.8, "mean_absolute_difference_in_changes_between_members_as_percent_of_their_mean_size": 17.2}, "LDA against r²SCAN+rVV10": {"on_each_member's_sign": {"agree": 2, "disagree": 0}, "on_each_pair's_order": {"agree": 1, "disagree": 0}, "mean_difference": 0.188, "mean_absolute_difference_as_percent_of_the_mean_size": 27.6, "mean_absolute_difference_in_changes_between_members_as_percent_of_their_mean_size": 17.2}, "one-shot HSE06 against r²SCAN+rVV10": {"on_each_member's_sign": {"agree": 2, "disagree": 0}, "on_each_pair's_order": {"agree": 1, "disagree": 0}, "mean_difference": 0.146, "mean_absolute_difference_as_percent_of_the_mean_size": 21.3, "mean_absolute_difference_in_changes_between_members_as_percent_of_their_mean_size": 23.1}}}, {"quantity": "the segregation energy from the middle to the second layer, in eV for each atom of the first-named dopant", "methods_and_checks": ["Single points, in VASP unless another code is named, on r²SCAN+rVV10 structures that the learned potential PET-MAD searched, at 0 K with static nuclei. One-shot HSE06 is HSE06's energy and levels on r²SCAN+rVV10's orbitals, without self-consistency. Each member is in the lowest form that was found to keep its phase and its dopants' depth, and their sites in those needn't be alike. r²SCAN+rVV10's segregation energies, against 4 estimated from annealed surfaces (Y in ZrO2 and Al2O3, Ca in MgO and Mg in Al2O3): 143% off on average (our mark is 50%), and 3 are too large in size; 4 of 4 have the right sign. This missed our marks. Their trends across dopants, and the solution energies, are unchecked. A search with twice the effort, from another seed, found a lower form, by over 0.05 eV a cell, in 3 of 35 of the dopants' depths that keep their phase. The largest gain was 1.05 eV a cell, or 70% of their mean solution energy."], "members": [{"member": "HfO2", "note": "Its record lists doubts. With the dopants in the middle, a lower form only narrowly fails our mark for keeping the phase, so no value here counts from there."}, {"member": "ZrO2", "note": "Its record lists doubts.", "r²SCAN+rVV10": -0.524, "r²SCAN": -0.564, "PBEsol": -0.469, "LDA": -0.391, "one-shot HSE06": -0.617}, {"member": "Hf0.5Zr0.5O2", "note": "Its record lists doubts.", "r²SCAN+rVV10": -0.526, "r²SCAN": -0.561, "PBEsol": -0.473, "LDA": -0.397, "one-shot HSE06": -0.606}], "agreement": {"margin": 0.03, "all methods": {"on_each_member's_sign": {"agree": 2, "disagree": 0}, "on_each_pair's_order": {"agree": 0, "disagree": 0, "too_close_to_tell": 1}}, "r²SCAN against r²SCAN+rVV10": {"on_each_member's_sign": {"agree": 2, "disagree": 0}, "on_each_pair's_order": {"agree": 0, "disagree": 0, "too_close_to_tell": 1}, "mean_difference": -0.0375, "mean_absolute_difference_as_percent_of_the_mean_size": 7.1, "mean_absolute_difference_in_changes_between_members_as_percent_of_their_mean_size": null}, "PBEsol against r²SCAN+rVV10": {"on_each_member's_sign": {"agree": 2, "disagree": 0}, "on_each_pair's_order": {"agree": 0, "disagree": 0, "too_close_to_tell": 1}, "mean_difference": 0.054, "mean_absolute_difference_as_percent_of_the_mean_size": 10.3, "mean_absolute_difference_in_changes_between_members_as_percent_of_their_mean_size": null}, "LDA against r²SCAN+rVV10": {"on_each_member's_sign": {"agree": 2, "disagree": 0}, "on_each_pair's_order": {"agree": 0, "disagree": 0, "too_close_to_tell": 1}, "mean_difference": 0.131, "mean_absolute_difference_as_percent_of_the_mean_size": 25.0, "mean_absolute_difference_in_changes_between_members_as_percent_of_their_mean_size": null}, "one-shot HSE06 against r²SCAN+rVV10": {"on_each_member's_sign": {"agree": 2, "disagree": 0}, "on_each_pair's_order": {"agree": 0, "disagree": 0, "too_close_to_tell": 1}, "mean_difference": -0.0865, "mean_absolute_difference_as_percent_of_the_mean_size": 16.5, "mean_absolute_difference_in_changes_between_members_as_percent_of_their_mean_size": null}}}, {"quantity": "the segregation energy from the second to the top layer, in eV for each atom of the first-named dopant", "methods_and_checks": ["Single points, in VASP unless another code is named, on r²SCAN+rVV10 structures that the learned potential PET-MAD searched, at 0 K with static nuclei. One-shot HSE06 is HSE06's energy and levels on r²SCAN+rVV10's orbitals, without self-consistency. Each member is in the lowest form that was found to keep its phase and its dopants' depth, and their sites in those needn't be alike. r²SCAN+rVV10's segregation energies, against 4 estimated from annealed surfaces (Y in ZrO2 and Al2O3, Ca in MgO and Mg in Al2O3): 143% off on average (our mark is 50%), and 3 are too large in size; 4 of 4 have the right sign. This missed our marks. Their trends across dopants, and the solution energies, are unchecked. A search with twice the effort, from another seed, found a lower form, by over 0.05 eV a cell, in 3 of 35 of the dopants' depths that keep their phase. The largest gain was 1.05 eV a cell, or 70% of their mean solution energy."], "members": [{"member": "HfO2", "note": "Its record lists doubts. With the dopants in the middle, a lower form only narrowly fails our mark for keeping the phase, so no value here counts from there.", "r²SCAN+rVV10": -0.348, "r²SCAN": -0.254, "PBEsol": -0.154, "LDA": -0.244, "one-shot HSE06": -0.094}, {"member": "ZrO2", "note": "Its record lists doubts.", "r²SCAN+rVV10": -0.093, "r²SCAN": -0.011, "PBEsol": 0.065, "LDA": -0.049, "one-shot HSE06": 0.13}, {"member": "Hf0.5Zr0.5O2", "note": "Its record lists doubts.", "r²SCAN+rVV10": -0.224, "r²SCAN": -0.133, "PBEsol": -0.042, "LDA": -0.154, "one-shot HSE06": 0.017}], "agreement": {"margin": 0.03, "all methods": {"on_each_member's_sign": {"agree": 1, "disagree": 1, "too_close_to_tell": 1}, "on_each_pair's_order": {"agree": 3, "disagree": 0}}, "r²SCAN against r²SCAN+rVV10": {"on_each_member's_sign": {"agree": 2, "disagree": 0, "too_close_to_tell": 1}, "on_each_pair's_order": {"agree": 3, "disagree": 0}, "mean_difference": 0.089, "mean_absolute_difference_as_percent_of_the_mean_size": 40.2, "mean_absolute_difference_in_changes_between_members_as_percent_of_their_mean_size": 4.7}, "PBEsol against r²SCAN+rVV10": {"on_each_member's_sign": {"agree": 2, "disagree": 1}, "on_each_pair's_order": {"agree": 3, "disagree": 0}, "mean_difference": 0.178, "mean_absolute_difference_as_percent_of_the_mean_size": 80.3, "mean_absolute_difference_in_changes_between_members_as_percent_of_their_mean_size": 14.1}, "LDA against r²SCAN+rVV10": {"on_each_member's_sign": {"agree": 3, "disagree": 0}, "on_each_pair's_order": {"agree": 3, "disagree": 0}, "mean_difference": 0.0727, "mean_absolute_difference_as_percent_of_the_mean_size": 32.8, "mean_absolute_difference_in_changes_between_members_as_percent_of_their_mean_size": 23.5}, "one-shot HSE06 against r²SCAN+rVV10": {"on_each_member's_sign": {"agree": 1, "disagree": 1, "too_close_to_tell": 1}, "on_each_pair's_order": {"agree": 3, "disagree": 0}, "mean_difference": 0.239, "mean_absolute_difference_as_percent_of_the_mean_size": 108.0, "mean_absolute_difference_in_changes_between_members_as_percent_of_their_mean_size": 12.2}}}, {"quantity": "the solution energy in the middle, against the dopants' and the host's own compounds, in eV for each atom of the first-named dopant", "methods_and_checks": ["Single points, in VASP unless another code is named, on r²SCAN+rVV10 structures that the learned potential PET-MAD searched, at 0 K with static nuclei. One-shot HSE06 is HSE06's energy and levels on r²SCAN+rVV10's orbitals, without self-consistency. Each member is in the lowest form that was found to keep its phase and its dopants' depth, and their sites in those needn't be alike. r²SCAN+rVV10's segregation energies, against 4 estimated from annealed surfaces (Y in ZrO2 and Al2O3, Ca in MgO and Mg in Al2O3): 143% off on average (our mark is 50%), and 3 are too large in size; 4 of 4 have the right sign. This missed our marks. Their trends across dopants, and the solution energies, are unchecked. A search with twice the effort, from another seed, found a lower form, by over 0.05 eV a cell, in 3 of 35 of the dopants' depths that keep their phase. The largest gain was 1.05 eV a cell, or 70% of their mean solution energy."], "members": [{"member": "HfO2", "note": "Its record lists doubts. With the dopants in the middle, a lower form only narrowly fails our mark for keeping the phase, so no value here counts from there."}, {"member": "ZrO2", "note": "Its record lists doubts.", "r²SCAN+rVV10": 0.007, "r²SCAN": 0.008, "PBEsol": -0.093, "LDA": -0.155, "one-shot HSE06": -0.039}, {"member": "Hf0.5Zr0.5O2", "note": "Its record lists doubts.", "r²SCAN+rVV10": 0.08, "r²SCAN": 0.081, "PBEsol": -0.03, "LDA": -0.101, "one-shot HSE06": 0.027}], "agreement": {"margin": 0.03, "all methods": {"on_each_member's_sign": {"agree": 0, "disagree": 1, "too_close_to_tell": 1}, "on_each_pair's_order": {"agree": 1, "disagree": 0}}, "r²SCAN against r²SCAN+rVV10": {"on_each_member's_sign": {"agree": 1, "disagree": 0, "too_close_to_tell": 1}, "on_each_pair's_order": {"agree": 1, "disagree": 0}, "mean_difference": 0.001, "mean_absolute_difference_as_percent_of_the_mean_size": 2.3, "mean_absolute_difference_in_changes_between_members_as_percent_of_their_mean_size": 0.0}, "PBEsol against r²SCAN+rVV10": {"on_each_member's_sign": {"agree": 0, "disagree": 0, "too_close_to_tell": 2}, "on_each_pair's_order": {"agree": 1, "disagree": 0}, "mean_difference": -0.105, "mean_absolute_difference_as_percent_of_the_mean_size": 241.4, "mean_absolute_difference_in_changes_between_members_as_percent_of_their_mean_size": 13.7}, "LDA against r²SCAN+rVV10": {"on_each_member's_sign": {"agree": 0, "disagree": 1, "too_close_to_tell": 1}, "on_each_pair's_order": {"agree": 1, "disagree": 0}, "mean_difference": -0.171, "mean_absolute_difference_as_percent_of_the_mean_size": 394.3, "mean_absolute_difference_in_changes_between_members_as_percent_of_their_mean_size": 26.0}, "one-shot HSE06 against r²SCAN+rVV10": {"on_each_member's_sign": {"agree": 0, "disagree": 0, "too_close_to_tell": 2}, "on_each_pair's_order": {"agree": 1, "disagree": 0}, "mean_difference": -0.0495, "mean_absolute_difference_as_percent_of_the_mean_size": 113.8, "mean_absolute_difference_in_changes_between_members_as_percent_of_their_mean_size": 9.6}}}, {"quantity": "the solution energy in the top layer, against the dopants' and the host's own compounds, in eV for each atom of the first-named dopant", "methods_and_checks": ["Single points, in VASP unless another code is named, on r²SCAN+rVV10 structures that the learned potential PET-MAD searched, at 0 K with static nuclei. One-shot HSE06 is HSE06's energy and levels on r²SCAN+rVV10's orbitals, without self-consistency. Each member is in the lowest form that was found to keep its phase and its dopants' depth, and their sites in those needn't be alike. r²SCAN+rVV10's segregation energies, against 4 estimated from annealed surfaces (Y in ZrO2 and Al2O3, Ca in MgO and Mg in Al2O3): 143% off on average (our mark is 50%), and 3 are too large in size; 4 of 4 have the right sign. This missed our marks. Their trends across dopants, and the solution energies, are unchecked. A search with twice the effort, from another seed, found a lower form, by over 0.05 eV a cell, in 3 of 35 of the dopants' depths that keep their phase. The largest gain was 1.05 eV a cell, or 70% of their mean solution energy."], "members": [{"member": "HfO2", "note": "Its record lists doubts. With the dopants in the middle, a lower form only narrowly fails our mark for keeping the phase, so no value here counts from there.", "r²SCAN+rVV10": -0.814, "r²SCAN": -0.753, "PBEsol": -0.667, "LDA": -0.78, "one-shot HSE06": -0.681}, {"member": "ZrO2", "note": "Its record lists doubts.", "r²SCAN+rVV10": -0.61, "r²SCAN": -0.567, "PBEsol": -0.497, "LDA": -0.596, "one-shot HSE06": -0.526}, {"member": "Hf0.5Zr0.5O2", "note": "Its record lists doubts.", "r²SCAN+rVV10": -0.67, "r²SCAN": -0.612, "PBEsol": -0.546, "LDA": -0.652, "one-shot HSE06": -0.563}], "agreement": {"margin": 0.03, "all methods": {"on_each_member's_sign": {"agree": 3, "disagree": 0}, "on_each_pair's_order": {"agree": 3, "disagree": 0}}, "r²SCAN against r²SCAN+rVV10": {"on_each_member's_sign": {"agree": 3, "disagree": 0}, "on_each_pair's_order": {"agree": 3, "disagree": 0}, "mean_difference": 0.054, "mean_absolute_difference_as_percent_of_the_mean_size": 7.7, "mean_absolute_difference_in_changes_between_members_as_percent_of_their_mean_size": 8.8}, "PBEsol against r²SCAN+rVV10": {"on_each_member's_sign": {"agree": 3, "disagree": 0}, "on_each_pair's_order": {"agree": 3, "disagree": 0}, "mean_difference": 0.128, "mean_absolute_difference_as_percent_of_the_mean_size": 18.3, "mean_absolute_difference_in_changes_between_members_as_percent_of_their_mean_size": 16.7}, "LDA against r²SCAN+rVV10": {"on_each_member's_sign": {"agree": 3, "disagree": 0}, "on_each_pair's_order": {"agree": 3, "disagree": 0}, "mean_difference": 0.022, "mean_absolute_difference_as_percent_of_the_mean_size": 3.2, "mean_absolute_difference_in_changes_between_members_as_percent_of_their_mean_size": 9.8}, "one-shot HSE06 against r²SCAN+rVV10": {"on_each_member's_sign": {"agree": 3, "disagree": 0}, "on_each_pair's_order": {"agree": 3, "disagree": 0}, "mean_difference": 0.108, "mean_absolute_difference_as_percent_of_the_mean_size": 15.5, "mean_absolute_difference_in_changes_between_members_as_percent_of_their_mean_size": 24.0}}}, {"quantity": "the change in the top's vacuum level over the bottom's, with the dopants in the top layer, in eV", "methods_and_checks": ["Single points, in VASP unless another code is named, on r²SCAN+rVV10 structures that the learned potential PET-MAD searched, at 0 K with static nuclei. One-shot HSE06 is HSE06's energy and levels on r²SCAN+rVV10's orbitals, without self-consistency. Each member is in the lowest form that was found to keep its phase and its dopants' depth, and their sites in those needn't be alike. It hasn't been checked against measurements. A search with twice the effort, from another seed, found a lower form, by over 0.05 eV a cell, in 3 of 35 of the dopants' depths that keep their phase. The largest gain was 1.05 eV a cell, or 70% of their mean solution energy. A doped film often has several nearly tied forms, and which is lowest can change the vacuum's step by 1 eV, or as much as its whole size."], "members": [{"member": "HfO2", "note": "Its record lists doubts. With the dopants in the middle, a lower form only narrowly fails our mark for keeping the phase, so no value here counts from there.", "r²SCAN+rVV10": -2.37, "r²SCAN": -2.38, "PBEsol": -2.21, "LDA": -2.22}, {"member": "ZrO2", "note": "Its record lists doubts.", "r²SCAN+rVV10": -2.05, "r²SCAN": -2.06, "PBEsol": -1.92, "LDA": -1.93}, {"member": "Hf0.5Zr0.5O2", "note": "Its record lists doubts.", "r²SCAN+rVV10": -2.21, "r²SCAN": -2.22, "PBEsol": -2.06, "LDA": -2.06}], "agreement": {"margin": 0.05, "all methods": {"on_each_member's_sign": {"agree": 3, "disagree": 0}, "on_each_pair's_order": {"agree": 3, "disagree": 0}}, "r²SCAN against r²SCAN+rVV10": {"on_each_member's_sign": {"agree": 3, "disagree": 0}, "on_each_pair's_order": {"agree": 3, "disagree": 0}, "mean_difference": -0.01, "mean_absolute_difference_as_percent_of_the_mean_size": 0.5, "mean_absolute_difference_in_changes_between_members_as_percent_of_their_mean_size": 0.0}, "PBEsol against r²SCAN+rVV10": {"on_each_member's_sign": {"agree": 3, "disagree": 0}, "on_each_pair's_order": {"agree": 3, "disagree": 0}, "mean_difference": 0.147, "mean_absolute_difference_as_percent_of_the_mean_size": 6.6, "mean_absolute_difference_in_changes_between_members_as_percent_of_their_mean_size": 9.4}, "LDA against r²SCAN+rVV10": {"on_each_member's_sign": {"agree": 3, "disagree": 0}, "on_each_pair's_order": {"agree": 3, "disagree": 0}, "mean_difference": 0.14, "mean_absolute_difference_as_percent_of_the_mean_size": 6.3, "mean_absolute_difference_in_changes_between_members_as_percent_of_their_mean_size": 9.4}}}]}